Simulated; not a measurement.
{"formula": "LaMoBO6", "space_group": "P2_1", "property": "band gap under pressure", "method": {"name": "r²SCAN, from cells of slightly less and more volume with the shape and atoms relaxed, at 0 K", "program": "dft", "known_error": "In our tests of r²SCAN on nine mostly stiff crystals without moments, the gap's dE/d ln V was on average 1.0 eV from the measured one and its dE/dP 7 meV per GPa, though a soft crystal's error per GPa can be many times that."}, "notes": ["The remaining notes are on the crystal's structure and ground state.", "In a wide-gap oxide of Ti, V, Nb, Ta, Mo or W, the gap in r²SCAN is typically 0 to 15% below the measured edge of absorption, by our tests."], "values": {"gap_slope_with_pressure_meV_per_GPa": -24.6, "gap_slope_with_log_volume_eV": 2.45, "least_direct_gap_slope_with_log_volume_eV": 2.26, "hydrostatic_bulk_modulus_GPa": 99.4}, "structure": {"cell": {"a": 10.304, "b": 4.17, "c": 16.351, "beta": 98.59}, "sites": [["La", "2a", 0.0119, 0, 0.3132], ["La", "2a", 0.3222, 0.5372, 0.0199], ["La", "2a", 0.3451, 0.0624, 0.6469], ["Mo", "2a", 0.0252, 0.0883, 0.8802], ["Mo", "2a", 0.3079, 0.4696, 0.4541], ["Mo", "2a", 0.3597, 0.1133, 0.213], ["B", "2a", 0.0367, 0.9458, 0.539], ["B", "2a", 0.2958, 0.6166, 0.7942], ["B", "2a", 0.3691, 0.1163, 0.8722], ["O", "2a", 0.003, 0.6215, 0.5326], ["O", "2a", 0.0123, 1.0011, 0.77], ["O", "2a", 0.0314, 0.506, 0.8706], ["O", "2a", 0.1056, 0.0492, 0.6093], ["O", "2a", 0.114, 0.5036, 0.0735], ["O", "2a", 0.1559, 0.5548, 0.3898], ["O", "2a", 0.177, 0.999, 0.9442], ["O", "2a", 0.221, 0.0313, 0.2597], ["O", "2a", 0.2271, 0.5123, 0.724], ["O", "2a", 0.3016, 0.0518, 0.4641], ["O", "2a", 0.3209, 0.56, 0.564], ["O", "2a", 0.3288, 0.9409, 0.8008], ["O", "2a", 0.3357, 0.4407, 0.8657], ["O", "2a", 0.3471, 0.0254, 0.1029], ["O", "2a", 0.3667, 0.5315, 0.2035], ["O", "2a", 0.4381, 0.0162, 0.9428], ["O", "2a", 0.4465, 0.5501, 0.4071], ["O", "2a", 0.4886, 0.5257, 0.7226]], "relaxed_in": "r²SCAN", "starting_structure": "a measured one from the Crystallography Open Database"}, "ground_state": {"method": "r²SCAN", "program": "dft", "energy_above_hull_meV_per_atom": 1, "band_gap_eV": 4.04, "magnetic_order": "none"}, "notes_on_the_results": {"notes": ["With 2% less and more volume (steps of 0.02 in ln V), and the shape and atoms relaxed, the pressure changes by +2.17 and −1.81 GPa, which is a bulk modulus of 99.4 GPa. Each 1% of volume changes a by 0.38%, b by 0.42% and c by 0.18%, and the angles too.", "The r²SCAN gap changes by −50 meV when squeezed and by +48 meV when stretched, so dE/d ln V is 2.45 eV and dE/dP is −24.6 meV per GPa.", "The least direct gap changes by −46 meV when squeezed and by +45 meV when stretched, so its dE/d ln V is 2.26 eV and its dE/dP is −22.7 meV per GPa."]}, "run_times": {"this_property": ["r²SCAN relaxation in a fixed cell, 7 runs (54 atoms, 60 k-points): from 83 s (5 steps) to 4.2 min (7 steps) on 16 vCPUs, summing to 21 min.", "r²SCAN single point with band energies, 3 runs (54 atoms, 16 k-points, bands at 46 k-points): 63 to 88 s each on 16 vCPUs (Intel Xeon), summing to 3.6 min.", "Together these used 6.6 vCPU-hours."]}}